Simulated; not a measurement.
{"material": "amorphous Si₈₄B₁₆ oxynitride with 74% N", "family": "silicate glasses and oxynitrides", "design": {"base": "Si", "second": "B", "second_percent": 16, "third": null, "third_percent": 0, "fourth": null, "fourth_percent": 0, "nitrogen": 74}, "nominal_atomic_percent": {"B": 6.66, "N": 43.19, "O": 15.17, "Si": 34.98}, "method": "One cell of this glass, which learned potentials quenched from the melt and DFT then relaxed. One cell's values scatter about the glass's. Springs kept the hot anions from pairing. So fast a quench leaves more disorder than a real glass has, and the composition may really crystallise or unmix. VASP then calculated the cells in r²SCAN+rVV10 at one k-point, without spin. A learned potential proposes how the ions follow a strain or a field, and directions in which it slides are pinned. That can leave one cell's modulus a fifth too high. The moduli are Voigt's averages, an upper bound. Neighbours are counted within 1.32 times the cation's usual distance to its three nearest anions, and their means are over the cations. The mean bond length averages each kind of bond's median. The formation energy is from the elements' crystals and molecules, with no correction. The electrons' responses are plain r²SCAN's. The spectrum is of independent electrons on a finer mesh, with the empty bands raised by HSE06's shift. Tauc's line is fitted where α is 30,000 to 200,000 per cm, and no gap is given where it ends well below the cells' lowest transitions. The index is at 633 nm, from ε∞ in a finite field, with that spectrum's dispersion.", "check_against_measurements": {"summary": "Against measurements on dense films and bulk glasses of oxides and oxynitrides, this method's mean error, and its root-mean-square error in a change, were: density 1% low and 5% (45 cases); Young's modulus 18% low and 21% (29 cases); index 1% high and 3% (34 cases); dielectric constant κ 3% low and 37% (76 cases); Tauc gap 13% low and 23% (31 cases, and 1 with no value). Over amorphous materials of all sorts, they were 1% high and 2% for 50 bond lengths, and 1% high and 13% for 53 coordination numbers. No formation energy or thermal conductivity was compared.", "properties": {"density": {"bar": "met", "least_change_taken_as_resolved": "12%"}, "Young's modulus": {"bar": "missed, with an error in a change of 21% (23% among films), against a bar of 11% and 64% for predicting no change", "least_change_taken_as_resolved": "26%"}, "refractive index": {"bar": "missed, with an error in a change of 4.1% among films, against a bar of 3.5% and 19% for predicting no change", "least_change_taken_as_resolved": "7%"}, "dielectric constant κ": {"bar": "missed, with an error in a change of 37% (45% among films), against a bar of 15% and 90% for predicting no change", "least_change_taken_as_resolved": "57%"}, "Tauc gap": {"bar": "missed, with an error in a change of 23%, against a bar of 9% and 39% for predicting no change", "least_change_taken_as_resolved": "26%"}, "mean bond length": {"bar": "missed, with an error in a change of 2.7% among films, against a bar of 2% and 22% for predicting no change", "least_change_taken_as_resolved": "4%"}, "mean coordination number": {"bar": "missed, with an error in a change of 13% (15% among films), against a bar of 10% and 69% for predicting no change", "least_change_taken_as_resolved": "17%"}}}, "atoms_in_the_cell": {"B": 6, "N": 44, "O": 15, "Si": 36}, "density_g_per_cm3": 2.934, "youngs_modulus_gpa": 230.058, "mean_coordination": 3.833, "mean_bond_length_angstrom": 1.688, "formation_energy_ev_per_atom": -1.479, "static_dielectric_constant": 7.084, "refractive_index": 1.927, "tauc_gap_ev": 4.389, "bulk_modulus_gpa": 152.26, "shear_modulus_gpa": 92.158, "electronic_dielectric_constant": 3.619, "hse06_gap_between_levels_at_gamma_ev": 3.96, "failures": [], "structure_from_the_learned_potential": {"cubic_cell_side_angstrom": 10.306, "positions_angstrom": {"B": [[6.9, 8.869, 1.813], [1.32, 0.014, 5.322], [6.579, 0.359, 6.069], [9.423, 1.091, 1.756], [8.155, 0.858, 10.008], [8.505, 0.905, 7.916]], "N": [[8.649, 9.773, 9.945], [5.189, 4.26, 2.631], [3.129, 9.449, 2.105], [8.408, 9.819, 7.39], [3.215, 4.547, 7.937], [2.139, 0.526, 4.234], [0.551, 8.212, 0.567], [0.193, 3.885, 1.664], [10.242, 0.401, 5.351], [7.505, 10.195, 5.012], [10.221, 5.445, 4.374], [6.518, 1.821, 6.348], [0.928, 2.873, 4.222], [1.924, 9.59, 6.498], [9.652, 8.0, 5.657], [5.102, 3.173, 8.335], [8.744, 7.242, 8.488], [8.697, 1.767, 0.667], [9.438, 1.863, 7.773], [8.708, 5.586, 6.57], [2.823, 1.579, 8.311], [7.721, 4.006, 1.702], [0.474, 4.119, 7.065], [2.053, 7.36, 4.791], [3.392, 2.22, 3.046], [4.474, 6.148, 9.738], [8.897, 4.279, 9.417], [7.281, 1.207, 8.908], [0.87, 2.952, 9.616], [7.116, 6.231, 0.159], [3.049, 4.132, 0.823], [6.46, 5.455, 7.954], [1.161, 0.05, 9.227], [8.989, 1.163, 3.102], [6.367, 10.065, 2.394], [5.689, 8.108, 1.374], [4.454, 6.244, 4.303], [0.488, 7.958, 2.952], [6.452, 4.538, 5.206], [6.593, 2.181, 3.657], [1.211, 6.783, 7.267], [6.19, 8.353, 8.867], [4.066, 7.755, 6.653], [8.807, 3.057, 5.159]], "O": [[5.642, 9.909, 6.741], [0.174, 0.318, 1.39], [4.894, 8.789, 4.115], [2.904, 6.996, 1.476], [9.19, 6.197, 1.699], [5.327, 2.383, 1.146], [8.225, 8.53, 1.928], [6.901, 6.189, 3.065], [2.178, 5.07, 3.13], [2.421, 1.405, 0.936], [3.659, 9.39, 8.58], [6.489, 7.175, 5.742], [1.519, 5.625, 10.067], [2.474, 4.93, 5.616], [3.366, 2.497, 5.915]], "Si": [[9.67, 4.451, 5.72], [0.051, 9.699, 10.285], [5.77, 7.25, 10.198], [4.984, 7.587, 5.199], [1.37, 4.117, 0.429], [4.943, 8.82, 7.754], [5.727, 5.287, 3.799], [7.005, 5.72, 6.346], [0.707, 4.331, 3.279], [2.536, 2.196, 4.532], [7.348, 0.659, 3.482], [4.051, 3.248, 1.856], [9.002, 3.483, 0.723], [4.85, 4.94, 8.498], [9.644, 7.735, 1.724], [1.82, 1.557, 9.728], [10.006, 3.28, 8.373], [2.323, 7.917, 6.383], [6.381, 3.088, 2.207], [2.363, 10.244, 8.012], [3.063, 5.817, 0.358], [4.821, 9.108, 2.499], [9.719, 6.961, 7.082], [7.639, 5.708, 1.702], [8.98, 9.611, 5.788], [2.628, 0.758, 2.508], [3.549, 2.879, 7.52], [0.35, 7.189, 4.453], [7.926, 8.766, 8.671], [7.907, 5.705, 9.016], [1.835, 5.154, 7.105], [1.855, 8.208, 1.818], [7.085, 2.946, 5.109], [2.82, 5.892, 4.386], [6.359, 2.173, 7.988], [9.843, 1.839, 4.463]]}}, "structure_relaxed_by_dft": {"cubic_cell_side_angstrom": 10.302, "positions_angstrom": {"B": [[6.897, 8.863, 1.803], [1.318, 0.002, 5.318], [6.574, 0.366, 6.067], [9.427, 1.095, 1.761], [8.145, 0.858, 10.016], [8.53, 0.903, 7.913]], "N": [[8.64, 9.766, 9.951], [5.187, 4.259, 2.629], [3.12, 9.446, 2.102], [8.423, 9.809, 7.4], [3.204, 4.544, 7.935], [2.138, 0.519, 4.232], [0.551, 8.211, 0.568], [0.194, 3.874, 1.67], [10.239, 0.389, 5.352], [7.508, 10.198, 5.02], [10.211, 5.445, 4.371], [6.517, 1.823, 6.351], [0.923, 2.876, 4.233], [1.927, 9.584, 6.496], [9.648, 7.992, 5.66], [5.093, 3.178, 8.325], [8.738, 7.231, 8.489], [8.694, 1.763, 0.677], [9.458, 1.859, 7.749], [8.701, 5.581, 6.572], [2.826, 1.574, 8.302], [7.714, 4.008, 1.696], [0.471, 4.123, 7.059], [2.05, 7.367, 4.783], [3.39, 2.213, 3.045], [4.462, 6.148, 9.729], [8.904, 4.279, 9.414], [7.304, 1.235, 8.903], [0.874, 2.949, 9.615], [7.106, 6.225, 0.153], [3.049, 4.135, 0.826], [6.451, 5.443, 7.949], [1.16, 0.053, 9.228], [8.99, 1.153, 3.102], [6.372, 10.064, 2.384], [5.676, 8.108, 1.364], [4.455, 6.259, 4.288], [0.484, 7.944, 2.95], [6.447, 4.539, 5.201], [6.586, 2.177, 3.653], [1.212, 6.786, 7.257], [6.188, 8.348, 8.859], [4.074, 7.756, 6.645], [8.798, 3.052, 5.156]], "O": [[5.64, 9.913, 6.747], [0.194, 0.332, 1.387], [4.893, 8.804, 4.113], [2.902, 6.998, 1.479], [9.192, 6.185, 1.689], [5.323, 2.383, 1.141], [8.22, 8.512, 1.929], [6.9, 6.194, 3.058], [2.18, 5.064, 3.135], [2.441, 1.421, 0.933], [3.646, 9.369, 8.582], [6.495, 7.174, 5.734], [1.517, 5.625, 10.063], [2.483, 4.947, 5.618], [3.358, 2.495, 5.909]], "Si": [[9.665, 4.445, 5.715], [0.051, 9.698, 10.285], [5.762, 7.246, 10.19], [4.989, 7.594, 5.191], [1.367, 4.114, 0.434], [4.94, 8.821, 7.751], [5.726, 5.292, 3.794], [7.0, 5.716, 6.344], [0.704, 4.33, 3.282], [2.531, 2.191, 4.525], [7.349, 0.656, 3.484], [4.046, 3.245, 1.858], [8.999, 3.48, 0.722], [4.835, 4.933, 8.497], [9.642, 7.726, 1.72], [1.831, 1.557, 9.724], [10.008, 3.275, 8.366], [2.329, 7.912, 6.378], [6.381, 3.087, 2.205], [2.359, 10.238, 8.011], [3.06, 5.817, 0.363], [4.822, 9.112, 2.492], [9.717, 6.955, 7.089], [7.634, 5.71, 1.694], [8.976, 9.6, 5.792], [2.616, 0.755, 2.506], [3.543, 2.877, 7.514], [0.343, 7.182, 4.453], [7.927, 8.756, 8.677], [7.902, 5.693, 9.01], [1.828, 5.156, 7.104], [1.85, 8.208, 1.822], [7.071, 2.941, 5.106], [2.824, 5.904, 4.38], [6.343, 2.168, 7.996], [9.838, 1.83, 4.468]]}}, "run_times": ["melt and quench on the learned potential PET-MAD-S 1.6, 6 runs (101 to 103 atoms): 6,963 to 10,340 s each on 4 vCPUs (AMD EPYC).", "r²SCAN+rVV10 relaxation in VASP, 6 runs (101 to 103 atoms): 222 to 367 s each on 16 vCPUs (AMD EPYC, Intel Xeon).", "r²SCAN response to a field in VASP, 4 runs (101 to 103 atoms): 646 to 975 s each on 16 vCPUs (AMD EPYC).", "r²SCAN+rVV10 force constants in VASP, 4 runs (101 to 103 atoms): 322 to 712 s each on 16 vCPUs (AMD EPYC, Intel Xeon).", "r²SCAN+rVV10 elastic constants in VASP, 6 runs (101 to 103 atoms): 466 to 764 s each on 16 vCPUs (AMD EPYC, Intel Xeon).", "HSE06 levels in VASP, 4 runs (101 to 103 atoms): 82 to 174 s each on 16 vCPUs (AMD EPYC).", "r²SCAN optical spectrum in VASP, 4 runs (101 to 103 atoms): 489 to 578 s each on 16 vCPUs (AMD EPYC)."]}